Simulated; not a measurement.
{"formula": "LaPd5In2", "space_group": "Immm", "property": "optical response and colour of a metal", "method": {"name": "r²SCAN", "program": "dft", "known_error": "In our tests on 21 metals, its reflectance near 633 nm missed the measured one by 4 percentage points in the median, but by 19 to 28 in copper, TiN and AuAl₂, and in an earlier test by 38 in VN."}, "notes": ["The spectrum is that of independent particles, without local fields or spin–orbit coupling. The free electrons' damping isn't calculated, but taken as 0.1 eV. The transitions between bands are smeared by 0.1 eV, and their lifetimes, which would smooth peaks and dips, are left out.", "A reflectance is a flat surface's at normal incidence, and the colour is that of its mirror reflection in daylight. They and ε are means over polarisations. The film is free-standing and has that mean ε, and the sunlight is AM1.5G. The sphere is far smaller than the wavelength, and a value for a range is a mean over photon energy.", "r²SCAN misplaces the f levels of La, so the transitions from or to them are unreliable.", "The lowest plasmon is taken as the first energy at which ε₁ rises through zero with an ε₂ under 2, or under 5 if that zero is sharp. The strongest peak of energy loss can lie far higher. Over 8 eV ε₁ often grazes zero, so the plasmon can be many eV wide, and another zero could have counted. Its energy hasn't been tested against measurement."], "structure": {"cell": {"a": 4.263, "b": 5.771, "c": 12.786}, "sites": [["La", "2a", 0, 0, 0], ["Pd", "2d", 0.5, 0, 0.5], ["Pd", "8l", 0, 0.2371, 0.3864], ["In", "4j", 0.5, 0, 0.2856]], "relaxed_in": "r²SCAN", "starting_structure": "a calculated one from the Alexandria database"}, "values": {"unscreened_plasma_energy_of_free_electrons_eV": 4.11, "least_unscreened_plasma_energy_over_polarisations_eV": 3.0, "polarisation_of_plasmon_and_onset": "along c", "lowest_plasmon_eV": 9.11, "interband_onset_eV": null, "reflectance_percent": {"450 nm": 50, "550 nm": 52, "633 nm": 52, "650 nm": 52}, "permittivity_at_633_nm": {"ε1": 3.5, "ε2": 20}, "interband_ε2": {"0.5 eV": 34, "0.75 eV": 31, "1 eV": 30, "1.25 eV": 21, "1.5 eV": 18, "2 eV": 20, "3 eV": 12, "5 eV": 6.3}, "colour_CIELAB": {"L*": 77, "a*": -1, "b*": 2, "C*": 2}, "sunlight_absorbed_by_an_opaque_piece_percent": 44, "daylight_through_a_10_nm_film_percent": 25, "width_of_hyperbolic_range_eV": 0.0, "absorption_of_a_small_sphere_in_water_um2_per_um3": {"400 to 700 nm": 17, "700 to 1350 nm": 5.8}, "mean_interband_ε2_from_800_to_2500_nm": 26}, "ground_state": {"method": "r²SCAN", "program": "dft", "energy_above_hull_meV_per_atom": 62, "magnetic_order": "none"}, "notes_on_the_results": {"notes": ["The free electrons' plasma energy is 4.11 eV (4.3 along a, 3.0 along b and 4.8 along c). The plasmon is given for light polarised along c, where the crystal conducts best. That polarisation's ε₁ first rises through zero at 2.96 eV, but with an ε₂ of 11 that is too damped to count as a plasmon. The lowest zero that is sharp, or has little loss, is the plasmon at 9.11 eV.", "For light polarised along c, the ε₂ of the transitions between bands is already over 1 at 0.3 eV, the lowest energy that is looked at, so no onset is given. A clear window, in which it stays under 1 just above the plasmon, is looked for only where the plasmon lies under 5 eV.", "At 633 nm, by axis, ε is 5.4 + 21i along a, 8.0 + 23i along b and −2.9 + 15i along c.", "The absorption of a small sphere of it in water has no strong, clear peak between 0.5 and 5 eV, but rises to 77 μm² per μm³ by 5 eV. The sphere's plasmon needs ε₁ near −3.5 and a small ε₂.", "From 0.57 eV to 2.54 eV, ε₁ is negative for one polarisation and positive for another, and that is the widest of several such stretches. But to count as hyperbolic it has to be larger in size than ε₂ in both, and no such range is 0.05 eV wide. Within that stretch it comes nearest at 1.65 eV, where ε is 5.8 + 16i along a, 11 + 18i along b and −10 + 16i along c."]}, "run_times": {"this_property": ["r²SCAN single point with independent-particle optics (8 atoms, 432 k-points, 149 bands, k·p interpolation between the k-points): 1.7 min on 4 vCPUs (AMD EPYC)."]}}